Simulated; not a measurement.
{"formula": "C6H28As4N2O20Zn4", "space_group": "P-1", "property": "spin–orbit splittings at the band edges", "method": {"name": "r²SCAN with spin–orbit coupling", "program": "dft", "known_error": "In our tests on 11 semiconductors with no atom heavier than tellurium, r²SCAN's split-off energies were typically 5% under the measured ones (in Carrier and Wei, arXiv:cond-mat/0403409), while its gaps are usually too narrow, and its spin splittings have had only one test against measurement (Sakano et al., arXiv:1205.3005)."}, "notes": ["The bands, and so the gap, were made self-consistent with spin–orbit coupling, with no atom moved.", "The crystal has an inversion, which with time reversal keeps every level twofold, so no band's spins are split.", "Coordinates of k are in the reciprocal axes of the conventional cell.", "The remaining notes are on the crystal's structure and ground state.", "The gap in r²SCAN+rVV10 is typically 20 to 30% too narrow, by our tests."], "values": {"r²SCAN_gap_without_the_coupling_eV": 3.98, "r²SCAN_gap_with_the_coupling_eV": 3.98, "valence_top_at": "near k = (−0.5, 0.47, 0.17)", "conduction_bottom_at": "Γ", "valence_spin_splitting_meV": 0, "valence_spin_splitting_coefficient_α_eV_Å": 0, "conduction_spin_splitting_meV": 0, "conduction_spin_splitting_coefficient_α_eV_Å": 0}, "structure": {"cell": {"a": 6.604, "b": 7.986, "c": 11.231, "alpha": 103.08, "beta": 101.04, "gamma": 96.36}, "sites": [["N", "2i", 0.2061, 0.2026, 0.0564], ["H", "2i", -0.0004, 0.6877, 0.7042], ["H", "2i", 0.0636, 0.6789, 0.9605], ["H", "2i", 0.0609, 0.3028, 0.9088], ["H", "2i", 0.1169, -0.0018, 0.893], ["H", "2i", 0.1735, 0.4587, 0.0554], ["H", "2i", 0.2099, 0.94, 0.0368], ["H", "2i", 0.2126, 0.225, 0.1538], ["H", "2i", 0.2499, 0.1607, 0.7352], ["H", "2i", 0.3144, 0.7624, 0.2529], ["H", "2i", 0.4204, 0.0359, 0.7433], ["H", "2i", 0.4317, 0.2076, 0.9469], ["H", "2i", 0.4754, 0.633, 0.2303], ["H", "2i", 0.4941, 0.3694, 0.093], ["H", "2i", 0.4873, 0.8509, 0.9077], ["Zn", "2i", 0.1579, 0.8846, 0.5494], ["Zn", "2i", 0.3389, 0.5629, 0.4082], ["C", "2i", 0.0843, 0.3299, 0.0103], ["C", "2i", 0.1109, 0.0185, 0.9919], ["C", "2i", 0.4275, 0.2343, 0.0458], ["As", "2i", 0.1797, 0.4596, 0.656], ["As", "2i", 0.3212, 0.1283, 0.3703], ["O", "2i", 0.0596, 0.6448, 0.4269], ["O", "2i", 0.143, 0.0685, 0.4499], ["O", "2i", 0.1517, 0.6745, 0.7154], ["O", "2i", 0.2407, 0.2941, 0.3083], ["O", "2i", 0.2658, 0.0364, 0.727], ["O", "2i", 0.2744, 0.3773, 0.775], ["O", "2i", 0.3306, 0.9672, 0.2471], ["O", "2i", 0.3312, 0.6375, 0.2435], ["O", "2i", 0.3526, 0.4659, 0.5651], ["O", "2i", 0.44, 0.8135, 0.5308]], "relaxed_in": "r²SCAN+rVV10", "starting_structure": "a measured one from the Crystallography Open Database"}, "ground_state": {"method": "r²SCAN+rVV10", "program": "dft", "energy_above_hull_meV_per_atom": 102, "magnetic_order": "none"}, "notes_on_the_results": {"notes": ["Without the coupling, neither edge is a threefold level that lies clear of the other bands, so no split-off energy is given."]}, "run_times": {"this_property": ["r²SCAN single point, 2 runs (64 atoms): 12 s (20 k-points) and 21 s (80 k-points) on 16 vCPUs (AMD EPYC).", "r²SCAN single point with band energies, 2 runs (64 atoms, 20 k-points): 15 s (bands at 29 k-points) and 38 s (bands at 107 k-points) on 16 vCPUs (AMD EPYC).", "r²SCAN+SOC single point with band energies (64 atoms, 20 k-points, with a search for the band edges over many further k-points): 34 s on 16 vCPUs (AMD EPYC).", "Together these used 32 vCPU-minutes."]}}